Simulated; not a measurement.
{"formula": "AuInS", "space_group": "P2_1/c", "property": "point defect", "of": {"defect": "In on Au's site"}, "method": {"name": "HSE06 supercell at one k-point, with the atoms held where r²SCAN left them after a search in PBEsol, and corrected for its size", "program": "VASP 6.6.1, with our DFT code for the band gap and the permittivities, and pydefect 0.10.1 for the correction"}, "notes": ["Charges from +2 to −2 were calculated, in a supercell of 48 atoms whose images lie 9.9 Å apart. There, at one mean-value k-point, away from Γ, VASP relaxed 20 defect structures with PBEsol, and then, with r²SCAN, the best at each charge that the defect held. A relaxation stops, often at its first step in the second functional, once it is predicted to gain under 4 meV more in the first or 8 meV in the second, and that gain is counted. One that runs out of steps may have up to 50 meV left. The size correction (after Kumagai and Oba) uses a static permittivity of 12 to 25 by axis.", "Only the nearest neighbours are listed, so longer bonds may be left out.", "The remaining notes are on the crystal's structure and ground state.", "The gap in r²SCAN is typically 20 to 30% too narrow, by our tests."], "caution": "Some of these results are doubtful; see the notes after them.", "structure": {"cell": {"a": 6.608, "b": 6.419, "c": 7.206, "beta": 114.58}, "sites": [["Au", "4e", 0.2342, 0.2417, 0.2561], ["In", "4e", 0.3674, 0.6139, 0.1963], ["S", "4e", 0.1397, 0.6263, 0.8017]], "relaxed_in": "r²SCAN", "starting_structure": "a calculated one from the Alexandria database"}, "values": {"host_band_gap_eV": 1.39, "stable_charges": [2, 1, 0], "transition_levels": [{"charges": "+2/+1", "above_valence_band_eV": 0.94, "below_conduction_band_eV": 0.45}, {"charges": "+1/0", "above_valence_band_eV": 0.99, "below_conduction_band_eV": 0.39}]}, "ground_state": {"method": "r²SCAN", "program": "our DFT code", "energy_above_hull_meV_per_atom": 42, "magnetic_order": "none"}, "notes_on_the_results": {"notes": ["VASP then ran HSE06 on five of the defect's structures and on the perfect cell, with the atoms held. Those are the states that were stable in r²SCAN or might become so, and the hybrid hasn't tested any other charge. The valence-band top is the perfect cell's highest level, moved by r²SCAN's step from its k-point to the true top, and the gap of 1.4 eV is HSE06's by our DFT code. These values leave out spin–orbit coupling, which hardly changes the ground state's gap.", "As the Fermi level rises through the gap, the defect's charge goes from +2 to +1, then 0. (+2/+1) lies 0.94 eV above the valence-band top and 0.45 eV below the conduction-band bottom. (+1/0) lies 0.99 eV above the valence-band top and 0.39 eV below the conduction-band bottom. No negative state was found to be stable in the gap (though the crossing (0/−1) lies only 0.09 eV inside the conduction band).", "Counting from the valence-band top, the study from r²SCAN's energies, in the same gap, has (+2/+1) at 0.93 eV; (+1/0) at 0.99 eV.", "At a charge of +2, it has 2 S at 2.50 to 2.56 Å, 1 Au at 2.90 Å and 1 In at 2.96 Å, where Au had 2 S at 2.49 Å and 2 In at 2.64 Å (of which 1 In is now 3.14 Å away), and lies 0.5 Å off the site. At a charge of +1, with one unpaired electron and 31% of the atoms' spin on two In, it has 2 S at 2.54 to 2.60 Å, 1 Au at 2.88 Å and 2 In at 2.96 to 2.99 Å, where Au had 2 S at 2.49 Å and 2 In at 2.64 Å, and lies 0.6 Å off the site. At a charge of 0, it has 2 S at 2.56 to 2.62 Å, 1 Au at 2.85 Å and 2 In at 2.95 to 3.03 Å, where Au had 2 S at 2.49 Å and 2 In at 2.64 Å, and lies 0.8 Å off the site.", "The charge +1 is stable by only 0.03 eV, which is within this method's error, so it may not be stable at all."], "on_the_method": {"known_error": "This sort of defect wasn't checked systematically, but donors' levels deeper than 0.1 eV were 0.3 eV from measured ones on average, and anion vacancies' 0.5 eV."}}, "run_times": {"this_property": ["Our DFT code, r²SCAN single point (12 atoms, 36 k-points): 12 s on 4 vCPUs (Intel Xeon).", "Our DFT code, HSE06 single point with band energies (12 atoms, 64 k-points, bands at 7 k-points): 3.3 min on 16 vCPUs (AMD EPYC).", "Our DFT code, r²SCAN single point with band energies (12 atoms, 80 k-points, bands at 4 k-points): 20 s on 4 vCPUs (Intel Xeon).", "Our DFT code, r²SCAN DFPT Γ-point phonons, permittivity and Born charges with their ground state (12 atoms, 90 k-points, 7×7×7 k-mesh for the density and further k-points of its own for the field's response): 2.1 min on 16 vCPUs (AMD EPYC).", "pydefect, finite-size charge corrections, 22 runs: 1 to 3 s each on 4 vCPUs, summing to 37 s.", "Its runs, timed or not, include those on the perfect crystal, and the semilocal search for the defect's structures."]}}